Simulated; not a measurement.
{"formula": "Sc4Bi2O", "space_group": "I4/mmm", "property": "surface energy and work function", "of": {"face": "(1 0 1)", "terminations": ["Bi, with Sc at 0.57 Å beneath it as cut", "Sc, with ScO at 0.74 Å beneath it as cut"]}, "method": {"name": "r²SCAN on a slab", "program": "dft", "known_error": "In our r²SCAN tests, work functions were 0.2 eV too low on average and up to 0.7 (37 faces of 16 crystals), and five elements' mean surface energies within 21% of measurement; compounds' are untested."}, "notes": ["The surface stress is rough: in our test on one face of a metal, it went from 0.8 to 1.9 N/m with the mesh and the thickness.", "The cut breaks 19.4 Sc–Bi (3.00 to 3.11 Å), 16.6 Sc–Sc (2.98 to 3.75 Å) and 2.8 Sc–O (2.11 Å) bonds per nm², for the two new faces together.", "The slab's two sides differ, so its energy and stress are their means, and any pair of numbers is in the order of the terminations.", "The slab is bare and stoichiometric. A learned potential (PET-OMat) chose its cut and starting positions, from which r²SCAN relaxed it, with its middle held. A reconstruction may have been missed, and no other thickness was tried.", "The values leave out spin–orbit coupling."], "caution": "Some of these results are doubtful; see the notes after them.", "values": {"mean_surface_energy_J_per_m2": 1.05, "work_function_eV": [3.95, 3.29], "mean_tensile_surface_stress_averaged_over_directions_N_per_m": 1.5, "outer_atoms_move_out_from_slab_middle_A": [{"Bi": -0.05}, {"Sc": -0.37}]}, "structure": {"cell": {"a": 4.22, "c": 16.584}, "sites": [["Sc", "4c", 0, 0.5, 0], ["Sc", "4e", 0, 0, 0.1813], ["Bi", "4e", 0, 0, 0.3619], ["O", "2a", 0, 0, 0]], "relaxed_in": "r²SCAN", "starting_structure": "a calculated one from the Alexandria database", "slab": {"atoms": 28, "thickness_A": 16.4, "surface_cell": {"a": 4.22, "b": 8.81, "gamma": 103.9}}}, "ground_state": {"method": "r²SCAN", "program": "dft", "energy_above_hull_meV_per_atom": 104, "magnetic_order": "none"}, "notes_on_the_results": {"notes": ["Relaxing forms new Sc–O bonds of 2.09 Å in place of severed ones.", "Another cut of this face, which the learned potential puts about as low or lower, wasn't calculated to the end or failed a check."]}, "run_times": {"this_property": ["The learned potential PET-OMat, first guess at the structure, which DFT may not use (7 atoms): 9 s on 4 vCPUs (AMD EPYC).", "The learned potential PET-OMat, screening and relaxations of candidate slabs, 3 runs (at most 112 atoms): from 64 s (1 face) to 6.5 min (13 faces) on 16 vCPUs (AMD EPYC), summing to 9.1 min.", "r²SCAN relaxation in a fixed cell (14 atoms, 81 k-points, cell with vacuum, 9 steps): 32 s on 4 vCPUs (Intel Xeon 6975P-C).", "r²SCAN relaxation in a fixed cell, 4 runs (cell with vacuum): from 2.1 min (56 atoms, 27 k-points, 7 steps) to 4.5 min (56 atoms, 18 k-points, 8 steps) on 16 vCPUs, summing to 15 min.", "r²SCAN single point, 4 runs: from 21 s (14 atoms, 169 k-points, cell with vacuum) to 3.2 min (7 atoms, 1,456 k-points) on 4 vCPUs, summing to 8.2 min.", "r²SCAN single point, 6 runs: from 69 s (14 atoms, 840 k-points) to 5.8 min (56 atoms, 42 k-points, cell with vacuum) on 16 vCPUs, summing to 16 min.", "Together these used 11 vCPU-hours.", "These runs were for 5 cuts of its faces together."]}}